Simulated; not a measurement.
{"property": "migration barrier of a dopant or an impurity", "host": "GaAs", "host_structure": "zinc-blende", "guest": "Ni", "defect": "interstitial Ni", "charge": 0, "unpaired_electrons": 0, "choice_of_charge": "A rough first look in r²SCAN tried the charges +2, +1 and 0, and set aside +2, for which it had no lowest form that held its carriers. This one was taken as the lowest of the rest over part of the gap. It needn't be the stable one at a given Fermi level.", "definition": "The highest point of the lowest path that was found on which the guest can travel without end in at least one direction, counted from the defect's lowest form (a form is a relaxed local minimum), at a fixed charge and spin. As for diffusion in equilibrium, the path needn't pass through that form, though a guest that starts there has to get out of it first. The guest may take a host atom's site while that atom stays beside it (within 3.3 Å for the lowest form, unless the path has a lower one, and about 4.7 Å on the way, or 0.3 Å more in the larger cell). It leaves out the energy to form the defect, and any trapping at others.", "method": "Plane-wave PAW DFT in our DFT code, on the host's r²SCAN lattice, with the supercell fixed and all atoms free. Forms were relaxed from many starts and joined by climbing-image elastic bands, in r²SCAN at 420 eV, in 64 sites with 2×2×2 k-points. The search then went on from its low forms and hops in 216 sites with one mean-value k-point. In all it took 52 relaxations and 18 bands in r²SCAN. r²SCAN's barrier is from single points on the deciding structures, at 520 eV with 2×2×2 k-points. HSE06's adds to each of those the change from r²SCAN to HSE06 in the 64-site cell, where both relaxed the forms and the bands. HSE06 had no search of its own. The barrier has no spin polarisation. Single points at 420 eV, with the searches' k-points, then tested the lowest form and the highest saddle against r²SCAN's triplet and, if that lay under 2.5 eV above, against a start with opposite spins. Warnings about magnetism can come from those. There is no zero-point, thermal, spin–orbit or added dispersion term.", "known_errors": "Against measured barriers of interstitials, r²SCAN missed 13 in covalent semiconductors, mostly silicon, by 0.11 eV on average (at worst 0.75 too low); 5 of H, Li and He in TiO₂, SnO₂ and In₂O₃ by 0.42 eV on average (at worst 1.15 too low); and 10 loosely measured ones, most in nitrides, by 0.43 eV on average (at worst 1.15 too low). HSE06 did about as well. None was of a halogen or in HfO₂, ZrO₂ or Al₂O₃, and a measured barrier can include trapping or be along a harder direction. The search can miss a lower form or path. A second one, with other random starts and twice the effort, moved 3 of 97 barriers by over 0.1 eV. VASP, on the same structures, came within 0.02 eV of 18 r²SCAN barriers of closed-shell defects in hosts with a gap, on average, and 0.11 at worst.", "migration_barrier_eV": {"r2SCAN": 0.46, "HSE06": 0.43}, "r2SCAN_barrier_is_for_travel": "in all three dimensions", "directions": {"about": "These are r²SCAN's as relaxed, and those by extent count from form A. Directions and planes are in the conventional cell, and stand for their equivalents, which together may span more dimensions than one path does. All but the lowest had a lighter search, and so are upper bounds.", "r2SCAN_barriers_by_extent_of_travel_eV": {"in all three dimensions": 0.46}}, "path": {"about": "Structures and energies here are r²SCAN's as relaxed, before the final single points, and energies count from form A. A letter stands for all of a form's copies by symmetry, and a hop may be taken either way. Up to five of the lowest forms are listed, with those on the path. Other atoms than those named may lie well off their sites.", "forms": {"A": {"r2SCAN_energy_eV": 0.0, "is": "Ni between the sites. Nearest to the guest are 3 As at 2.39 Å and 3 Ga at 2.42 Å."}}, "hops": [{"hop": 1, "between": ["A", "A"], "largest_moves": "Ni by 2.2 Å", "r2SCAN_energies_along_it_eV": [0.0, 0.16, 0.46, 0.31, 0.06, 0.0], "is_the_highest": true}, {"hop": 2, "between": ["A", "A"], "largest_moves": "Ni by 1.8 Å", "r2SCAN_energies_along_it_eV": [0.0, 0.11, 0.27, 0.11, 0.0]}], "a_sequence_of_hops_that_repeats": [1, 2], "at_the_highest_saddle": "Nearest to the guest are 2 Ga at 2.29 to 2.47 Å, 1 As at 2.43 Å, 2 Ga at 2.68 Å and 2 As at 2.68 Å."}, "r2SCAN_as_relaxed_by_sites_in_the_supercell_eV": {"64": 0.45, "216": 0.46, "64, for the larger cell's form and saddle": 0.45}, "structures": {"about": "The cells are the host's r²SCAN ones. The atoms are those within 4.5 Å of the guest, in Å from it, as r²SCAN relaxed them. The saddle needn't lie beside the lowest form.", "space_group": "F-43m (216)", "conventional_cell_ang": [[5.667, 0.0, 0.0], [0.0, 5.667, 0.0], [0.0, 0.0, 5.667]], "supercell_ang": [[0.0, 0.0, 17.001], [17.001, 0.0, 0.0], [0.0, 17.001, 0.0]], "lowest_form": ["Ni 0.00 0.00 0.00", "As 2.11 -0.78 -0.79", "As -0.79 2.11 -0.79", "As -0.79 -0.79 2.12", "Ga 0.63 -2.25 0.63", "Ga 0.63 0.63 -2.25", "Ga -2.25 0.63 0.63", "As 2.04 2.05 2.05", "Ga 3.49 0.64 0.64", "Ga 0.64 3.49 0.64", "Ga 0.64 0.64 3.49", "Ga -2.20 -2.19 -2.19", "As -0.80 -3.65 -0.79", "As -0.80 -0.79 -3.65", "As -3.65 -0.79 -0.79"], "highest_saddle": ["Ni 0.00 0.00 0.00", "Ga 1.13 -1.40 1.40", "As 2.43 0.14 -0.14", "Ga 1.00 1.60 -1.60", "Ga -1.82 1.55 1.21", "Ga -1.82 -1.21 -1.55", "As -0.39 0.13 2.65", "As -0.39 -2.65 -0.13", "As -0.42 0.18 -3.02", "As -0.42 3.02 -0.18", "As -3.30 0.17 -0.17", "Ga 3.82 -1.26 -1.58", "Ga 3.82 1.58 1.26", "Ga 1.00 1.58 4.08", "Ga 0.99 -4.08 -1.58"]}, "warnings_in_any_run_including_those_set_aside": {"cutoff_below_recommended": "The cutoff of 420 eV is below the recommended 500 eV.", "lost_moment": "An atom or the cell lost its initial magnetic moment."}, "run_times": ["a first look at one charge, with several r²SCAN relaxations side by side, in our DFT code (65 atoms): 1,031 s on 16 vCPUs (AMD EPYC).", "a stretch of the search, which is many r²SCAN relaxations and elastic bands, in our DFT code, 2 runs (65 atoms): 724 to 6,265 s each on 16 vCPUs (AMD EPYC).", "r²SCAN single point, in our DFT code, 2 runs (65 atoms): 92 to 117 s each on 16 vCPUs (AMD EPYC).", "a stretch of the search, which is many r²SCAN relaxations and elastic bands, in our DFT code (217 atoms): 2,831 s on 32 vCPUs (AMD EPYC).", "r²SCAN single point, at the higher cutoff and on the finer mesh, in our DFT code, 3 runs (217 atoms): 611 to 803 s each on 16 vCPUs (AMD EPYC).", "relaxations in r²SCAN and then in HSE06, in our DFT code (65 atoms): 359 s on 16 vCPUs (AMD EPYC).", "elastic bands in r²SCAN and then in HSE06, with their ends' relaxations, in our DFT code, 2 runs (65 atoms): 1,265 to 1,409 s each on 16 vCPUs (AMD EPYC).", "HSE06 single point, in our DFT code (65 atoms): 316 s on 16 vCPUs (AMD EPYC).", "r²SCAN single points that test a closed shell against spin-polarised states, in our DFT code (217 atoms): 949 s on 32 vCPUs (AMD EPYC).", "r²SCAN and HSE06 single points that test a closed shell against spin-polarised states, in our DFT code, 2 runs (65 atoms): 2,159 to 2,531 s each on 16 vCPUs (AMD EPYC)."]}